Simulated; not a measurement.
{"formula": "KAgTiBr6", "space_group": "P-31c", "property": "effective masses", "method": {"name": "r²SCAN+rVV10 without spin–orbit coupling or phonons, as the bare bands' conductivity masses, averaged over each edge's carriers at 300 K", "program": "The DFT code and BoltzTraP2 26.3.1"}, "notes": ["A carrier's mass is the harmonic mean over directions.", "The distance to the next band is the least at one k-point, among the states within 0.1 eV of the edge.", "A density-of-states mass gives the effective density of states at 300 K, and can lie under the conductivity mass where a band isn't parabolic.", "Coordinates of k are in the reciprocal axes of the conventional cell.", "The remaining notes are on the crystal's structure and ground state.", "r²SCAN+rVV10 puts Cu's and Ag's filled d levels too high, so such a compound's gap is typically 1 to 2 eV too narrow, and can close."], "caution": "Some of these results are doubtful; see the notes after them.", "values": {"electron_mass_mₑ": 4.6, "electron_masses_by_direction_mₑ": {"in the ab plane": 3.6, "along c": 9.2}, "electron_density_of_states_mass_mₑ": 3.6, "effective_density_of_conduction_states_at_300_K_per_cm3": 1.7e+20, "conduction_bottom_at": "Γ", "distance_to_the_next_conduction_band_eV": 0.0, "hole_mass_mₑ": 7.3, "hole_masses_by_direction_mₑ": {"in the ab plane": 5.6, "along c": 18}, "hole_density_of_states_mass_mₑ": 17, "effective_density_of_valence_states_at_300_K_per_cm3": 1.7e+21, "valence_top_at": "near k = (0.33, 0.33, 0.23)", "distance_to_the_next_valence_band_eV": 0.0}, "structure": {"cell": {"a": 7.085, "c": 13.074}, "sites": [["K", "2b", 0, 0, 0], ["Ag", "2c", "1/3", "2/3", 0.25], ["Ti", "2d", "2/3", "1/3", 0.25], ["Br", "12i", 0.0339, 0.3906, 0.6374]], "relaxed_in": "r²SCAN+rVV10", "starting_structure": "a calculated one from the Alexandria database"}, "ground_state": {"method": "r²SCAN+rVV10", "program": "dft", "energy_above_hull_meV_per_atom": 57, "magnetic_order": "none"}, "notes_on_the_results": {"notes": ["The valence band comes within 0.02 eV of its top at Γ too.", "The gap of these bands, 1.11 eV, is well under HSE06's with spin–orbit coupling, 2.05, so their edges may be other states than the real ones, or have other shapes."], "on_the_method": {"known_error": "We have no test on bands as narrow as its electrons' and holes', whose masses depend strongly on the functional, and whose real carriers often hop as small polarons."}}, "run_times": {"this_property": ["r²SCAN+rVV10 single point with band energies, 4 runs (18 atoms, 32 k-points): from 5 s (bands at 24 k-points) to 47 s (bands at 320 k-points) on 16 vCPUs, summing to 1.8 min.", "r²SCAN+rVV10 single point with band energies (18 atoms, 32 k-points, bands at 1 k-point): 20 s on 4 vCPUs (Intel Xeon).", "BoltzTraP2, band interpolation and Boltzmann transport (18 atoms, 10 bands, 106 irreducible k-points): 5 s on 4 vCPUs (AMD EPYC).", "Together these used 31 vCPU-minutes."]}}